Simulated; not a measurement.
{"title": "HF turning NH₂ into NH₃, on GaN(10-10), with one F on each top Ga and one H on each top N (after 1 HF)", "sort": "an anion's removal by an acid", "process": "chemical etching, by neutral molecules or atoms in a vacuum, with no ions, light or solvent", "equation": "*Ga + *NH₂ + HF(g) → *Ga–F + NH₃(g)", "notation": "A star marks an atom that is bound to the rest of the solid, a dot a dangling bond, and (g) one molecule or atom in the gas. A cation is written with every halogen that touches it, shared ones included, and without its other anions, so that isn't its valence.", "surface": "GaN(10-10), with one F on each top Ga and one H on each top N. The surface had already been through *Ga + *NH + HF(g) → *Ga–F + *NH–H. Each earlier step gave the lowest such product that a search found, whatever its barrier.", "molecules": ["HF, hydrogen fluoride"], "series": [{"series": "A molecule parts over two of the surface's atoms (the etchant: HF; the proton's relay: none; the earlier steps: 1 × HF on one anion; the atoms to which its halves are drawn: a cation and NH₂)", "what_changes": "the surface and its site", "here": "GaN(10-10), with one F on each top Ga and one H on each top N; Ga and NH₂"}], "method": {"slab": "The slab was cut from the bulk crystal, with 4 bilayers and the same ending on its back. That and the lowest 2 bilayers are held. The best arrangements from annealing with the learned potential PET-MAD-S were at most 0.01 eV lower in DFT. For this record DFT relaxed all but the 60 held atoms of the slab's 122 (Ga₄₈N₄₈H₁₃F₁₃), in a periodic cell of 10.85 by 10.35 Å at 118° (0.99 nm²) that is 27.5 Å high. The cell's sides and the held atoms' places were set beforehand, with our DFT code, another plane-wave PAW code.", "dft": "Plane-wave PAW DFT in VASP 6.6.1, with a cutoff of 500 eV, the Γ point alone, Gaussian smearing of 0.01 eV and a dipole correction. Each gas is one molecule in a box, at the same cutoff. The PAW datasets are VASP's F_GW_new, Ga_d, H_GW and N_GW_new, whose projectors are applied in real space on slabs. Structures were converged on r²SCAN+rVV10's own forces, to 0.03 eV/Å unless a doubt says otherwise, by our optimiser, in which a learned potential only chooses the next point. Each energy is then a single point from a fresh start, with its total moment held at a whole number. Where a closed shell on a slab had orbitals that polarise easily, or a narrow gap, a start with opposed moments was tried too, and a triplet if that won, if the gap was narrow or, in r²SCAN+rVV10, if one atom had filled and empty levels close together. A molecule with a small gap was tried at other total moments. Other methods began from r²SCAN+rVV10's moments, and on a slab kept an open shell's total. The lowest state is given, and that search can miss a lower one. The values in HSE06-D3(BJ), rev-vdW-DF2 and RPBE are such single points on r²SCAN+rVV10's structures, and not those methods' own minima or saddles. RPBE has no dispersion term, so can put a state that dispersion binds, as it does a large adsorbed molecule, far too high. Short launches in RPBE start each run, seed its spins, and print the charges of r²SCAN+rVV10's orbitals, which they then hold still. Their energies and forces, of which VASP can warn, aren't used. HSE06's exact exchange is on VASP's coarser grid (PRECFOCK = Fast), which by an estimate puts about 1% of such cases off by 0.02 to 0.05 eV, or over 10% of a small value.", "search": "Paths were searched with the potential PET-MAD (PET-MAD-S 1.6, learned from r²SCAN without spin), with D3(BJ) added. From 2 choices of reacting atoms it relaxed 97 poses with the bonds half made, tried to climb from 3 of them to saddles, and drove the bonds from 10 other starts, and found 7 paths, repeats included. 5 of the lowest paths were then tried in DFT. The record gives one that runs downhill from the gas if there is one, and otherwise the lowest, preferring those without side reactions. Each saddle has a negative curvature in DFT, and was followed down on both sides. A lower path, or another reaction altogether, may exist. Any barrier between the gas and the path's start wasn't searched for in DFT. Beside those counts, a second search from 22 new starts, with another learned potential, offered DFT two further paths. The lowest product was also sought by a second search, from new starts.", "zero_point_terms": "They are harmonic, from the vibrations of 15 atoms at and around the reacting bonds, with all the others held. DFT's are from central differences of 0.03 Å, which soften the turning of an X–H, so that a free H₂'s or HF's reads up to about 200i cm⁻¹. "}, "known_errors": ["This sort of step hasn't been checked against measurements. Where 17 saddles from the same search were set against experiments, mostly for small molecules on silicon and metals, r²SCAN+rVV10's energy from the gas was off by 0.38 eV on average (70% of their mean size), and too low in 16. These checks, and any counts of repeated searches, are from calculations in our DFT code, another code. The quickest 26 of 28 steps that were searched afresh in both codes had the same sort of outcome, though in one a search found only a part of the path. Their r²SCAN+rVV10 barriers and other energies differed by a mean 0.018 eV (under 2%), and by at most 0.05 eV but for two reaction energies (0.13 and 0.28 eV), whose searches probably found different products. The other 2 weren't compared.", "In a random 44 steps with a whole barrier, a harder search from another seed moved that by a mean 0.04 eV (3%), and lowered no highest saddle by over 0.05 eV, but in two it found only a barrier 0.3 or 0.5 eV (5 or 48%) higher. Of eight with a partial or stray path, it lowered one by 1.05 eV (75% of those barriers' mean). Of 11 with no barrier, it gave a saddle in one. ", "Energies are electronic ones, extrapolated to no smearing, with no zero-point, thermal or entropy terms and no spin–orbit coupling. They hold for this slab and coverage, and the slab's size wasn't varied for this case.", "A surface that earlier steps prepared may not be in its lowest form. "], "doubts": ["Some of these results are doubtful; see the notes after them."], "reacting_bonds": {"mechanism_searched": "The molecule's F goes to Ga. Its H goes to NH₂, which leaves as NH₃.", "site_and_mechanism": "over two bonded atoms", "bonds_to_form": ["Ga76–F123", "N91–H124"], "bonds_to_break": ["F123–H124"], "bonds_free_to_break_or_stay": ["N91–Ga74", "N91–Ga76"]}, "outcome": "One saddle was found on the path. Once what leaves is taken away, F98 moves by 1.0 Å and bonds to Ga89. No path with both motions was calculated, and one may rise higher.", "values": [{"quantity": "barrier, for a later part of the step", "definition": "The energy of the saddle less that of the adsorbed complex. The path itself starts 0.14 eV above the latter, and no barrier between those two was calculated.", "eV": {"r²SCAN+rVV10": 1.07, "HSE06-D3(BJ)": 1.22, "rev-vdW-DF2": 1.12, "RPBE": 1.21}, "agreement": "The slab's 3 methods with dispersion span 0.15 eV, or 14% of r²SCAN+rVV10's value.", "zero_point_term_to_add_eV": {"r²SCAN+rVV10": -0.04}}, {"quantity": "saddle's energy from the gas, for a later part of the step", "definition": "The energy of the saddle less that of the reactants apart. It's negative where the saddle lies below the gas's level.", "eV": {"r²SCAN+rVV10": 0.41, "HSE06-D3(BJ)": 0.65, "rev-vdW-DF2": 0.57, "RPBE": 0.98}, "agreement": "The slab's 3 methods with dispersion agree on the sign, and span 0.24 eV, or 59% of r²SCAN+rVV10's value. RPBE, without dispersion, has the same sign as r²SCAN+rVV10.", "zero_point_term_to_add_eV": {"r²SCAN+rVV10": 0.04}}, {"quantity": "reverse barrier, for a part of the step", "definition": "The energy of the saddle less that of the path's end.", "eV": {"r²SCAN+rVV10": 1.27, "HSE06-D3(BJ)": 1.15, "rev-vdW-DF2": 1.16, "RPBE": 1.05}, "agreement": "The slab's 3 methods with dispersion span 0.12 eV, or 9% of r²SCAN+rVV10's value.", "zero_point_term_to_add_eV": {"r²SCAN+rVV10": -0.09}}, {"quantity": "adsorption energy", "definition": "The energy of the adsorbed complex less that of the reactants apart. It's negative where the gas binds, before it reacts. Only places near the reacting sites were searched.", "eV": {"r²SCAN+rVV10": -0.65, "HSE06-D3(BJ)": -0.57, "rev-vdW-DF2": -0.55, "RPBE": -0.23}, "agreement": "The slab's 3 methods with dispersion agree on the sign, and span 0.10 eV, or 15% of r²SCAN+rVV10's value. RPBE, without dispersion, has the same sign as r²SCAN+rVV10.", "zero_point_term_to_add_eV": {"r²SCAN+rVV10": 0.08}}, {"quantity": "reaction energy", "definition": "The energy of the products apart less that of the reactants apart. It's negative where the step releases energy. The surface after was relaxed from this path's end, and may not be in its lowest form.", "eV": {"r²SCAN+rVV10": -0.14, "HSE06-D3(BJ)": 0.21, "rev-vdW-DF2": -0.08, "RPBE": -0.33}, "agreement": "The slab's 3 methods with dispersion disagree on the sign, and span 0.35 eV, or 250% of r²SCAN+rVV10's value. RPBE, without dispersion, has the same sign as r²SCAN+rVV10.", "zero_point_term_to_add_eV": {"r²SCAN+rVV10": -0.03}}, {"quantity": "reaction energy to the lowest product found", "definition": "The same equation's energy, to the lowest product of a separate search over sites and conformers, which a learned potential proposed and DFT relaxed. No path to that product was calculated. This case's series take this value. Its route or site: over two bonded atoms. In it Ga74 is bonded to N80, N96, N67 and F123; Ga76 is bonded to N82, N93, N69 and F123; F123 is bonded to Ga74 and Ga76.", "eV": {"r²SCAN+rVV10": -0.48, "HSE06-D3(BJ)": -0.24, "rev-vdW-DF2": -0.43, "RPBE": -0.73}, "agreement": "The slab's 3 methods with dispersion agree on the sign, and span 0.24 eV, or 50% of r²SCAN+rVV10's value. RPBE, without dispersion, has the same sign as r²SCAN+rVV10."}, {"quantity": "reaction energy before anything leaves", "definition": "The energy of the path's end less that of the reactants apart.", "eV": {"r²SCAN+rVV10": -0.86, "HSE06-D3(BJ)": -0.5, "rev-vdW-DF2": -0.59, "RPBE": -0.07}, "agreement": "The slab's 3 methods with dispersion agree on the sign, and span 0.36 eV, or 42% of r²SCAN+rVV10's value. RPBE, without dispersion, has the same sign as r²SCAN+rVV10.", "zero_point_term_to_add_eV": {"r²SCAN+rVV10": 0.13}}, {"quantity": "desorption energy of what leaves", "definition": "The energy of the products apart less that of the path's end. It includes the surface's relaxation afterwards, and no barrier to it was searched for. In r²SCAN+rVV10 its surface after the step lies 0.34 eV above the lowest product found, so a better way to the gas may need up to that much less.", "eV": {"r²SCAN+rVV10": 0.72, "HSE06-D3(BJ)": 0.71, "rev-vdW-DF2": 0.52, "RPBE": -0.26}, "agreement": "The slab's 3 methods with dispersion agree on the sign, and span 0.20 eV, or 28% of r²SCAN+rVV10's value. RPBE, without dispersion, has the opposite sign to r²SCAN+rVV10.", "zero_point_term_to_add_eV": {"r²SCAN+rVV10": -0.16}}], "states": {"about": "All of these are r²SCAN+rVV10's, unless a key names another method. An atom's number is its place in the cell, and a bonded neighbour is any atom within about 1.3 times the sum of the covalent radii, which at a saddle can be a mere contact. Energies count from the surface before the step, with any arriving gas far away. An imaginary wavenumber is from DFT's curvature along a direction that the optimiser's model gave, so its size is roughly a lower limit. Stiff vibrations are the harmonic ones above 1300 cm⁻¹, of the atoms around the reacting bonds alone. A slab's gap and edges are those of the whole thin slab at its k-points, surface states and underside included, so they aren't the material's own. Where a molecule has no bound empty level, its LUMO is a state of its box. The dipole is the whole cell's, and is positive where its positive end is on top. Bader's charges are from VASP's smooth valence density, in basins that critic2 found, and in tests lay up to 0.23 e from those of our DFT code (about 6% of Si's, and 10% of H's). ", "in_order": [{"state": "the surface before the step", "is": "a minimum", "lengths_Å": {"N91–Ga74": 1.93, "N91–Ga76": 1.95}, "stiff_vibrations_per_cm": [1674, 3047, 3107, 3349, 3355], "bonded_neighbours_Å": {"Ga74": "N96 1.93, N91 1.93, N80 1.93, N67 1.94", "Ga76": "N82 1.92, N93 1.94, N69 1.94, N91 1.95", "N91": "H122 1.04, H103 1.04, Ga74 1.93, Ga76 1.95"}, "bader_charges_e": {"Ga74": 1.65, "Ga76": 1.64, "N91": -1.52}, "gap_eV": {"r²SCAN+rVV10": 2.9, "HSE06-D3(BJ)": 3.86}, "band_edges_from_the_vacuum_eV": {"r²SCAN+rVV10": {"highest_filled": -8.35, "lowest_empty": -5.45}, "HSE06-D3(BJ)": {"highest_filled": -8.99, "lowest_empty": -5.13}}, "dipole_e_Å": -0.16}, {"state": "the arriving gas", "is": "a molecule of HF", "lengths_Å": {"F123–H124": 0.92}, "stiff_vibrations_per_cm": [4055], "bonded_neighbours_Å": {"F123": "H124 0.92", "H124": "F123 0.92"}, "bader_charges_e": {"F123": -0.77, "H124": 0.77}, "homo_lumo_gap_eV": {"r²SCAN+rVV10": 9.72, "HSE06-D3(BJ)": 10.73}}, {"state": "the adsorbed complex", "is": "a minimum off the path, the lowest that was found with the gas whole, which may lie at another site", "energy_eV": -0.65, "lengths_Å": {"F123–H124": 0.95, "H124–F102": 1.62, "F123–H107": 1.92}, "stiff_vibrations_per_cm": [1674, 3047, 3104, 3341, 3351, 3487], "bonded_neighbours_Å": {"F102": "Ga90 1.80", "H107": "N95 1.03", "F123": "H124 0.95", "H124": "F123 0.95"}, "bader_charges_e": {"F102": -0.74, "H107": 0.52, "F123": -0.81, "H124": 0.8, "sum over the atoms from the gas": -0.01}, "gap_eV": {"r²SCAN+rVV10": 2.9, "HSE06-D3(BJ)": 3.86}, "dipole_e_Å": -0.2}, {"state": "the path's start", "is": "a minimum", "energy_eV": -0.51, "lengths_Å": {"Ga76–F123": 3.47, "N91–H124": 3.41, "F123–H124": 0.96, "N91–Ga74": 2.11, "N91–Ga76": 3.37}, "other_bonds_since_the_reactants": "Ga74–F121, Ga76–F121, Ga86–N91 and Ga88–F98 formed"}, {"state": "the saddle", "is": "a saddle", "energy_eV": 0.41, "lengths_Å": {"Ga76–F123": 2.85, "N91–H124": 1.67, "F123–H124": 0.97, "N91–Ga74": 1.98, "N91–Ga76": 3.43}, "angles_deg": {"H124–F123–Ga76": 88, "N91–Ga76–F123": 47, "F123–H124–N91": 149, "Ga74–N91–H124": 134, "Ga76–N91–H124": 61}, "stiff_vibrations_per_cm": [1595, 3045, 3348, 3369, 3403, 3442], "bonded_neighbours_Å": {"Ga74": "N80 1.94, N96 1.95, N91 1.98, N67 2.08, F121 2.16", "Ga76": "N82 1.89, N93 1.90, N69 1.92, F121 1.92", "N91": "H103 1.02, H122 1.02, Ga74 1.98, Ga86 2.47", "F123": "H124 0.97", "H124": "F123 0.97"}, "bader_charges_e": {"Ga74": 1.7, "Ga76": 1.7, "N91": -1.44, "F123": -0.81, "H124": 0.75}, "gap_eV": {"r²SCAN+rVV10": 2.77, "HSE06-D3(BJ)": 3.78}, "dipole_e_Å": -0.13, "other_bonds_since_the_reactants": "Ga74–F121 and Ga76–F121 formed"}, {"state": "the path's end", "is": "a minimum", "energy_eV": -0.86, "lengths_Å": {"Ga76–F123": 1.94, "N91–H124": 1.02, "F123–H124": 1.71, "N91–Ga74": 2.19, "N91–Ga76": 3.85}, "stiff_vibrations_per_cm": [1618, 1661, 3357, 3380, 3431, 3440, 3480], "bonded_neighbours_Å": {"Ga74": "N80 1.92, N96 1.92, N67 2.10, N91 2.19, F121 2.00", "Ga76": "N93 1.93, N82 1.93, N69 2.00, F123 1.94, F121 2.05", "N91": "H124 1.02, H122 1.02, H103 1.02, Ga74 2.19", "F123": "Ga76 1.94, Ga86 2.24", "H124": "N91 1.02"}, "bader_charges_e": {"Ga74": 1.73, "Ga76": 1.77, "N91": -1.36, "F123": -0.78, "H124": 0.54}, "gap_eV": {"r²SCAN+rVV10": 2.87, "HSE06-D3(BJ)": 3.82}, "dipole_e_Å": 0.13, "other_bonds_since_the_reactants": "Ga74–F121, Ga76–F121 and Ga86–F123 formed"}, {"state": "the surface after the step", "is": "a minimum", "lengths_Å": {"Ga76–F123": 2.39}, "stiff_vibrations_per_cm": [3308, 3358], "bonded_neighbours_Å": {"Ga74": "N80 1.87, N96 1.90, N67 1.90, F121 2.00", "Ga76": "N82 1.89, N93 1.92, N69 1.98, F121 2.05, F123 2.39", "F123": "Ga86 1.85, Ga76 2.39"}, "bader_charges_e": {"Ga74": 1.67, "Ga76": 1.71, "F123": -0.75}, "gap_eV": {"r²SCAN+rVV10": 2.86, "HSE06-D3(BJ)": 3.82}, "band_edges_from_the_vacuum_eV": {"r²SCAN+rVV10": {"highest_filled": -8.32, "lowest_empty": -5.46}, "HSE06-D3(BJ)": {"highest_filled": -8.96, "lowest_empty": -5.14}}, "dipole_e_Å": -0.14, "other_bonds_since_the_reactants": "Ga74–F121, Ga76–F121, Ga86–F123 and Ga89–F98 formed"}, {"state": "the leaving gas", "is": "a molecule of NH₃", "lengths_Å": {"N91–H124": 1.01}, "stiff_vibrations_per_cm": [1662, 1664, 3448, 3569, 3571], "bonded_neighbours_Å": {"N91": "H103 1.01, H122 1.01, H124 1.01", "H124": "N91 1.01"}, "bader_charges_e": {"N91": -1.22, "H124": 0.41}, "homo_lumo_gap_eV": {"r²SCAN+rVV10": 6.21, "HSE06-D3(BJ)": 6.76}}]}, "structures": {"about": "Positions in Å of the reacting groups and the atoms that hold them, with the vacuum along +z. The minima and saddles are r²SCAN+rVV10's. The slab is periodic in its plane, so two bonded atoms may be printed a cell apart.", "the path's start": "N67 0.29 -0.52 14.16; N69 3.13 0.94 13.96; Ga74 -0.11 0.16 16.11; Ga76 2.93 1.61 15.72; N80 -1.03 1.80 15.78; N82 1.88 3.16 15.81; Ga86 0.26 2.94 16.93; N91 0.37 1.22 17.87; N93 4.54 1.61 16.72; N96 -1.08 -1.37 16.80; H103 -0.44 1.12 18.49; F121 2.00 0.01 16.37; H122 1.20 1.09 18.44; F123 2.99 1.77 19.18; H124 3.17 2.71 19.09", "the saddle": "N67 0.28 -0.53 14.15; N69 3.13 0.97 13.98; Ga74 -0.13 0.06 16.10; Ga76 2.93 1.62 15.77; N80 -1.00 1.77 15.83; N82 1.86 3.17 15.87; Ga86 0.19 2.93 16.88; N91 0.40 0.70 17.90; N93 4.57 1.65 16.72; N96 -1.16 -1.46 16.77; H103 -0.44 0.81 18.47; F121 2.03 -0.02 16.22; H122 0.96 0.00 18.39; F123 2.70 1.55 18.61; H124 1.74 1.50 18.51", "the path's end": "N67 0.27 -0.55 14.13; N69 3.10 0.99 14.07; Ga74 -0.10 -0.04 16.14; Ga76 2.83 1.68 15.93; N80 -0.88 1.69 15.90; N82 1.85 3.34 15.76; Ga86 0.25 2.99 16.86; N91 0.29 0.04 18.29; N93 4.57 1.66 16.76; N96 -1.18 -1.53 16.70; H103 -0.56 0.38 18.75; F121 1.90 -0.12 16.21; H122 0.54 -0.87 18.70; F123 1.99 1.83 17.67; H124 1.03 0.69 18.53"}, "notes_on_the_results": {"doubts": ["By the path's start N91, F97, F98 and F121 have already moved by over 1 Å, with Ga74–F121, Ga76–F121, Ga86–N91 and Ga88–F98 formed, and Ga76–N91 parted. No saddle was located for that, and one may lie higher."]}, "run_times": ["search for the lowest product with the learned potential PET-MAD and D3(BJ), 2 runs (122 to 124 atoms): 212 to 397 s each on 16 vCPUs (AMD EPYC, Intel Xeon).", "r²SCAN+rVV10 relaxation in VASP, with the learned potential PET-MAD choosing the steps, 12 runs (120 to 124 atoms): 401 to 1,478 s each on 32 vCPUs (AMD EPYC, Intel Xeon).", "r²SCAN+rVV10 single point in VASP, after a rough start in RPBE, 15 runs (120 to 124 atoms): 292 to 549 s each on 32 vCPUs (AMD EPYC).", "r²SCAN+rVV10 relaxation of a molecule in VASP, with the learned potential PET-MAD choosing the steps, 3 runs (2 to 4 atoms): 79 to 112 s each on 8 vCPUs (AMD EPYC, Intel Xeon).", "r²SCAN+rVV10 single point of a molecule in VASP, after a rough start in RPBE, 3 runs (2 to 4 atoms): 68 to 98 s each on 8 vCPUs (AMD EPYC, Intel Xeon).", "relaxations with the learned potential PET-MAD and D3(BJ), 2 runs (120 to 122 atoms): 164 to 308 s each on 8 vCPUs (AMD EPYC).", "search for the step's paths with the learned potential PET-MAD and D3(BJ) (124 atoms): 3,733 s on 16 vCPUs (AMD EPYC).", "starts for a second search with the learned potential PET-MAD and D3(BJ) (124 atoms): 410 s on 8 vCPUs (AMD EPYC).", "searches for saddles and their ends with a learned potential, and not DFT (124 atoms): 36 s on one shared H100.", "single points on a second search's paths with the learned potential PET-MAD and D3(BJ) (124 atoms): 225 s on 4 vCPUs (AMD EPYC).", "r²SCAN+rVV10 search for saddles and their ends in VASP, with the learned potential PET-MAD choosing the steps (124 atoms): 6,258 s on 32 vCPUs (Intel Xeon).", "first guesses at the step's saddles with the learned potential PET-MAD and D3(BJ) (124 atoms): 297 s on 16 vCPUs (AMD EPYC).", "relaxations with a learned potential, and not DFT (120 atoms): 17 s on one shared H100.", "checks of the proposed structures with the learned potential PET-MAD and D3(BJ) (124 atoms): 49 s on 8 vCPUs (Intel Xeon).", "rev-vdW-DF2 single point in VASP, after a rough start in RPBE, 6 runs (120 to 124 atoms): 256 to 403 s each on 16 vCPUs (AMD EPYC, Intel Xeon).", "RPBE single point in VASP, after a rough start in RPBE, 6 runs (120 to 124 atoms): 223 to 402 s each on 16 vCPUs (AMD EPYC, Intel Xeon).", "HSE06-D3(BJ) single point in VASP, after a rough start in RPBE, 6 runs (120 to 124 atoms): 697 to 991 s each on 32 vCPUs (AMD EPYC, Intel Xeon).", "rev-vdW-DF2 single point of a molecule in VASP, after a rough start in RPBE, 2 runs (2 to 4 atoms): 34 to 40 s each on 8 vCPUs (AMD EPYC, Intel Xeon).", "RPBE single point of a molecule in VASP, after a rough start in RPBE, 2 runs (2 to 4 atoms): 20 s each on 8 vCPUs (AMD EPYC, Intel Xeon).", "HSE06-D3(BJ) single point of a molecule in VASP, after a rough start in RPBE, 2 runs (2 to 4 atoms): 30 s each on 8 vCPUs (AMD EPYC, Intel Xeon).", "r²SCAN+rVV10 force constants by finite differences in VASP, 5 runs (120 to 124 atoms): 6,842 to 14,281 s each on 32 vCPUs (AMD EPYC, Intel Xeon).", "r²SCAN+rVV10 force constants by finite differences in VASP, 2 runs (2 to 4 atoms): 263 to 397 s each on 8 vCPUs (AMD EPYC)."]}